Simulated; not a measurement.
{"formula": "RbKUBr6", "space_group": "P-31c", "property": "magnetic ground state among collinear orders", "method": {"name": "r²SCAN+U (U = 1 eV on uranium)", "program": "dft", "known_error": "On oxides and halides of Ce and uranium we have tested it on only two measured magnets, which are too few to give its error."}, "notes": ["The moments are spins alone, and a site's is that within a sphere whose radius is about 0.4 of its atom's shortest bond.", "The values with spin–orbit coupling rest on a further run, with no atom moved and the spins started along c. All the others leave it out. A small change in an actinide's spin doesn't show that the coupling matters little.", "The moments on uranium are the spins alone, without the orbital moment, which opposes the spin and is usually as large or larger. The real moments on uranium, and their order, may be quite different, or they may vanish.", "This is the lowest state found from seven collinear starts.", "In our tests on UO₂, CeO₂ and CeF₃, the gap in r²SCAN+U was about 1 to 3 eV too narrow (against the measured gaps in Chen and Kaltsoyannis, J. Phys. Chem. C 126, 11426, 2022; Lukens et al., Chemical Science, 2023; and Itoh et al., Journal of Luminescence, 2009).", "With spin–orbit coupling a gap in r²SCAN+U is usually too narrow, so it needn't be nearer the real one than the gap without."], "caution": "Some of these results are doubtful; see the notes after them.", "structure": {"cell": {"a": 8.057, "c": 13.664}, "sites": [["Rb", "2b", 0, 0, 0], ["K", "2c", "1/3", "2/3", 0.25], ["U", "2d", "2/3", "1/3", 0.25], ["Br", "12i", 0.0465, 0.3891, 0.6309]], "relaxed_in": "r²SCAN+U (U = 1 eV on uranium)", "starting_structure": "a calculated one from the Alexandria database"}, "values": {"magnetic_order": "ferromagnetic", "kind_of_order_is_decided_in_this_method": false, "net_moment_μB_per_formula_unit": 2.0, "magnetisation_T": 0.061, "site_moments_μB": {"U": 1.96}, "with_spin_orbit": {"sizes_of_spin_moments_μB": {"U": 1.85}, "net_spin_moment_μB_per_formula_unit": 1.9}, "without_it_on_the_same_k_points": {"sizes_of_spin_moments_μB": {"U": 1.96}, "net_spin_moment_μB_per_formula_unit": 2.0}}, "ground_state": {"method": "r²SCAN+U", "program": "dft", "energy_above_hull_meV_per_atom": 27}, "notes_on_the_results": {"notes": ["The magnetic order is undecided, since the lowest states are too close to rank with confidence. One of them has opposed spins and no net moment, and the values are for another. The spins lie 8.1 Å or more apart and hardly couple, so they would be paramagnetic at all but the lowest temperatures.", "The electrons with a U may settle in several states, and this is the lowest that a search found in this cell."]}}